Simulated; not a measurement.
{"formula": "MnTeO3", "space_group": "Pnma", "property": "lattice thermal conductivity", "of": {"temperature_K": 300}, "method": {"name": "the phonons' Boltzmann equation with three-phonon, four-phonon and isotope scattering but none by spins, and wave-like tunnelling between branches, on forces from r²SCAN+U", "program": "The DFT code, phono3py 4.13 and FourPhonon 1.3, with our own scripts for the force constants", "known_error": "In our test of r²SCAN near 300 K on 7 crystals with such strongly damped phonons, it was typically a factor of 1.4 from the measured value, and mostly too low. None of those was a metal or a magnet, or held hydrogen."}, "notes": ["The crystal is taken as perfectly ordered, and any mixing of its elements on one kind of site, as in a solid solution, would usually lower the conductivity, and greatly if their masses differ widely.", "The conductivity is a mean over directions, for the perfect lattice as it is at 0 K, whether or not that survives to this temperature.", "The force constants were fitted to the forces in 70 randomly displaced supercells, with Born charges found by perturbation theory with PBEsol+U, on the crystal as relaxed in that, with a U of 3.9 eV on Mn.", "The forces are those of the antiferromagnetic state that was calculated, at 0 K. Heat that the spins carry is left out, and so is their scattering of phonons. That scattering would lower the lattice's part, above all where the spins are disordered. In our test at 300 K, MnF₂, MnO and MnTe, and NiO and Fe₂O₃ with a U, came out at 0.7 to 1.4 times their measured conductivities, but Cr₂O₃ at 3.4 times.", "The strongest bonds set the cubic forces' share, which says little of a loosely held atom.", "The carriers' medians are weighted by the heat that each mode carries, and that of the free path needn't be the product of the other two. These medians follow whichever modes still carry the heat, so more scattering can raise them.", "Branches are counted from the lowest at each wavevector.", "The phonons' mesh has 315 wavevectors, and a listed mode's share of the heat is that of all its equivalent wavevectors together. The modes nearest Γ also stand for the longer waves that the mesh misses, so their shares, and those of the lowest frequencies, depend on the mesh.", "Tunnelling between branches is in the conductivity, and is left out of the shares of the heat and of the medians.", "The grains' walls are taken to scatter every phonon. The values by axis within one grain have the bulk crystal's tunnelling.", "The heat capacity and the diffusivity too are the vibrations' alone.", "Wavevectors q are in the reciprocal axes of the conventional cell.", "The values leave out spin–orbit coupling.", "The remaining notes are on the crystal's structure and ground state.", "In our tests on oxides of divalent Mn or Ni, the gap in r²SCAN with a U was mostly too narrow, by up to 1.8 eV.", "r²SCAN+U can choose the wrong magnetic order, or give one to a crystal that really has none."], "caution": "Some of these results are doubtful; see the notes after them.", "values": {"conductivity_W_per_m_K": 2.4, "conductivity_by_axis_W_per_m_K": {"a": 2.2, "b": 2.8, "c": 2.0}, "isotopically_pure_conductivity_W_per_m_K": 2.4, "conductivity_in_100_nm_grains_W_per_m_K": 2.0, "conductivity_by_axis_within_one_100_nm_grain_W_per_m_K": {"a": 1.8, "b": 2.4, "c": 1.8}, "frequency_below_which_heat_is_carried_in_100_nm_grains_cm-1": {"50%": 63, "90%": 267}, "percent_of_heat_by_the_lowest_three_branches_in_100_nm_grains": 58, "lattice_thermal_diffusivity_mm2_per_s": 0.92, "isochoric_heat_capacity_MJ_per_m3_K": 2.57, "heat_carriers": {"median_free_path_nm": 13, "median_speed_km_per_s": 2.4, "median_lifetime_ps": 4.5, "percent_of_heat_capacity_that_carries_half_the_heat": 0.94}, "frequency_below_which_heat_is_carried_cm-1": {"50%": 54, "90%": 230}, "percent_of_heat_by_frequency_cm-1": {"0 to 50": 47, "50 to 100": 26, "100 to 150": 11, "150 to 200": 4, "200 to 250": 4, "250 to 300": 2, "300 to 350": 3, "over 350": 4}, "percent_of_heat_by_branch": {"1": 24, "2": 25, "3": 17, "4": 2, "5": 2, "6": 2, "7 to 60": 28}, "modes_that_carry_the_most_heat": [{"branch": 3, "at": "q = (1/7, 0, 0)", "equivalent_wavevectors": 2, "frequency_cm-1": 39, "speed_km_per_s": 4.9, "lifetime_ps": 16, "percent_of_heat": 3.6}, {"branch": 1, "at": "q = (0, 1/5, 0)", "equivalent_wavevectors": 2, "frequency_cm-1": 24, "speed_km_per_s": 2.8, "lifetime_ps": 43, "percent_of_heat": 3.6}, {"branch": 2, "at": "q = (1/7, 0, 0)", "equivalent_wavevectors": 2, "frequency_cm-1": 21, "speed_km_per_s": 2.6, "lifetime_ps": 50, "percent_of_heat": 3.4}, {"branch": 2, "at": "q = (1/7, 0, 1/9)", "equivalent_wavevectors": 4, "frequency_cm-1": 30, "speed_km_per_s": 2.9, "lifetime_ps": 16, "percent_of_heat": 2.2}, {"branch": 3, "at": "q = (1/7, 1/5, 0)", "equivalent_wavevectors": 4, "frequency_cm-1": 52, "speed_km_per_s": 3.8, "lifetime_ps": 8.8, "percent_of_heat": 2.2}, {"branch": 2, "at": "q = (0, 0, 1/9)", "equivalent_wavevectors": 2, "frequency_cm-1": 22, "speed_km_per_s": 3.2, "lifetime_ps": 26, "percent_of_heat": 2.2}, {"branch": 3, "at": "q = (0, 1/5, 0)", "equivalent_wavevectors": 2, "frequency_cm-1": 37, "speed_km_per_s": 4.0, "lifetime_ps": 12, "percent_of_heat": 2.1}, {"branch": 2, "at": "q = (1/7, 1/5, 1/9)", "equivalent_wavevectors": 8, "frequency_cm-1": 39, "speed_km_per_s": 2.8, "lifetime_ps": 8.4, "percent_of_heat": 2.0}], "heat_capacity_weighted_anharmonic_linewidth_percent_of_frequency": 4.4, "cubic_forces_at_classical_thermal_displacements_percent_of_harmonic": 16, "four_phonon_percent_of_heat_carrying_phonons_scattering": 9, "tunnelling_percent_of_conductivity": 19}, "structure": {"cell": {"a": 6.166, "b": 7.805, "c": 5.461}, "sites": [["Mn", "4a", 0, 0, 0], ["Te", "4c", 0.0051, 0.25, 0.4862], ["O", "4c", 0.4387, 0.25, 0.6748], ["O", "8d", 0.1793, 0.5711, 0.634]], "relaxed_in": "r²SCAN+U (U = 1.7 eV on Mn)", "starting_structure": "a calculated one from the Materials Cloud three-dimensional crystals database, as copied in the data set Massive Atomic Diversity"}, "ground_state": {"method": "r²SCAN+U", "program": "dft", "energy_above_hull_meV_per_atom": 38, "magnetic_order": "antiferromagnetic"}, "notes_on_the_results": {"notes": ["The conductivity would be 8% higher without four-phonon scattering, and unchanged in the relaxation-time approximation.", "Our own correction for the longest sound waves, which phono3py's mesh samples poorly, gives 13% of the conductivity.", "Tunnelling isn't calculated again for the mean values without four-phonon scattering, with one isotope of each element and in grains, but is held at 0.45 W/(m K).", "By the fitted force constants, the lowest optical mode at Γ is 75 cm⁻¹, moving the atoms mostly along a, with 49% of its kinetic energy on Te, 40% on Mn and 11% on O; and the lowest mode of the waves that double the cell, at q = (1/2, 0, 1/2), is 55 cm⁻¹, with 54% of its kinetic energy on Te and 36% on Mn.", "At 300 K its phonons are strongly damped. Heat then also shifts their frequencies, which is left out, and can change the value by a third or more.", "A separate calculation of its harmonic spectrum, by frozen waves, found no imaginary mode at its own wavevectors.", "The remaining notes are on the crystal's structure and ground state.", "Learned potentials relaxed some other structures of this formula and put them higher, and DFT didn't calculate them, so one may still be lower."]}, "run_times": {"this_property": ["Drawing of randomly displaced supercells: 2 s on 4 vCPUs (AMD EPYC).", "r²SCAN+U single point, 74 runs (spin-polarised): from 29 s (60 atoms, 2×2×2 k-mesh) to 4.0 min (100 atoms, 6 k-points) on 4 vCPUs, summing to 2.0 h.", "PBEsol+U single point, 2 runs (20 atoms, spin-polarised): 7 s (36 k-points) and 32 s (160 k-points) on 4 vCPUs.", "PBEsol+U relaxation (20 atoms, 36 k-points, spin-polarised, 9 steps): 46 s on 4 vCPUs (Intel Xeon Platinum 8259CL).", "PBEsol+U single point with band energies (20 atoms, 160 k-points, bands at 96 k-points, spin-polarised): 4 s on one H100 GPU.", "PBEsol+U single point with band energies, 4 runs (20 atoms, 160 k-points, spin-polarised): from 34 s to 72 s (both of those: bands at 10 k-points) on 4 vCPUs (Intel Xeon), summing to 3.1 min.", "PBEsol+U DFPT permittivity and Born charges with their ground state (20 atoms, 72 k-points, 288-point k-mesh for the field's response in a reduced basis, spin-polarised): 2.9 min on one H100 GPU.", "phono3py and FourPhonon, phonon Boltzmann transport with three-phonon scattering and randomly sampled four-phonon processes, after a fit of force constants to given forces (20 atoms, 315 three-phonon q-points): 6.0 min on 16 vCPUs (AMD EPYC).", "Together these used 10 vCPU-hours and 3.0 min of an H100."]}}